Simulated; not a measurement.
{"formula": "La2Pt4AlSi3", "space_group": "P-4m2", "property": "electron–phonon coupling and superconductivity", "method": {"name": "An attempt at harmonic phonons and their coupling to the electrons by linear response in r²SCAN, without spin–orbit coupling", "program": "dft", "known_error": "In our tests, several metals that have been made had an imaginary phonon in PBEsol, and of the 48 that didn't, three had one in r²SCAN."}, "values": {"electron_phonon_coupling_lambda": null, "superconducting_temperature_K": null}, "structure": {"cell": {"a": 4.295, "c": 10.051}, "sites": [["La", "2g", 0, 0.5, 0.2516], ["Pt", "1a", 0, 0, 0], ["Pt", "1b", 0.5, 0.5, 0], ["Pt", "2g", 0, 0.5, 0.6301], ["Al", "1c", 0.5, 0.5, 0.5], ["Si", "1d", 0, 0, 0.5], ["Si", "2g", 0, 0.5, 0.8737]], "relaxed_in": "r²SCAN", "starting_structure": "a calculated one from the Alexandria database"}, "ground_state": {"method": "r²SCAN", "program": "dft", "energy_above_hull_meV_per_atom": 0, "magnetic_order": "none"}, "notes_on_the_results": {"notes": ["No value is given. In r²SCAN it has an imaginary harmonic phonon, of 4.4i meV at q = (0.25, 0.25, 0.5) in the reciprocal axes of the cell that is given. The crystal may distort, or be held by its atoms' own motion, or the functional may be wrong. A mode this small can also come from too few k-points. In that phonon, Pt has 78% of the atoms' mean square displacement and Si 22%. That displacement is 100% in the plane of a and b. Of the mean square motion between Pt and its nearest neighbours (Si and Al), 15% is along the bonds and the rest across them. Spin–orbit coupling is left out, which may matter with Pt."]}, "run_times": {"this_property": ["r²SCAN single point, 2 runs (10 atoms): 14 s (64 k-points) and 35 s (486 k-points) on 4 vCPUs (Intel Xeon).", "r²SCAN relaxation (10 atoms, 196 k-points, 2 steps): 22 s on 4 vCPUs (Intel Xeon).", "r²SCAN DFPT electron–phonon coupling with its ground state, Boltzmann resistivity and Eliashberg equations, stopped early after an imaginary phonon (10 atoms, 216 k-points, 8-point q-mesh): 2.8 min on 60 vCPUs (Intel Xeon).", "Together these used 2.9 vCPU-hours."]}}